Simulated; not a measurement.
{"formula": "CaI2·6H2O", "space_group": "P321", "property": "spin–orbit splittings at the band edges", "method": {"name": "r²SCAN with spin–orbit coupling", "program": "dft", "known_error": "In our tests on 11 semiconductors with no atom heavier than tellurium, r²SCAN's split-off energies were typically 5% under the measured ones (in Carrier and Wei, arXiv:cond-mat/0403409), while its gaps are usually too narrow, and its spin splittings have had only one test against measurement (Sakano et al., arXiv:1205.3005)."}, "notes": ["The bands, and so the gap, were made self-consistent with spin–orbit coupling, with no atom moved.", "Coordinates of k are in the reciprocal axes of the conventional cell.", "The remaining notes are on the crystal's structure and ground state.", "The gap in r²SCAN+rVV10 is typically 20 to 30% too narrow, by our tests."], "values": {"r²SCAN_gap_without_the_coupling_eV": 3.77, "r²SCAN_gap_with_the_coupling_eV": 3.67, "valence_top_at": "near k = (0.04, 0.04, 0)", "conduction_bottom_at": "Γ", "valence_spin_splitting_meV": 4, "valence_spin_splitting_coefficient_α_eV_Å": "under 0.05", "conduction_spin_splitting_meV": 0, "conduction_spin_splitting_coefficient_α_eV_Å": "under 0.05"}, "structure": {"cell": {"a": 8.418, "c": 4.054}, "sites": [["Ca", "1a", 0, 0, 0], ["O", "3e", 0.2859, 0, 0], ["O", "3f", 0.8067, 0, 0.5], ["H", "6g", 0.092, 0.4023, 0.0955], ["H", "6g", 0.1043, 0.7874, 0.5293], ["I", "2d", "1/3", "2/3", 0.4522]], "relaxed_in": "r²SCAN+rVV10", "starting_structure": "a guess, made by putting other elements into another crystal's structure, and relaxing or resizing it with learned potentials"}, "ground_state": {"method": "r²SCAN+rVV10", "program": "dft", "energy_above_hull_meV_per_atom": 0, "magnetic_order": "none"}, "notes_on_the_results": {"notes": ["Without the coupling, neither edge is a threefold level that lies clear of the other bands, so no split-off energy is given.", "Spins at the valence edge: the band's two branches lie 4.4 meV apart. The edge lies 0.062 Å⁻¹ from Γ, where time reversal makes them meet, and 1.1 meV higher than the band there. Near Γ they have no splitting that is linear in k, or one with a coefficient under 0.05 eV Å. The fit gives about 0.036, which is too small to be resolved here.", "Spins at the conduction edge: the band's two branches lie within 1 meV of each other. Near Γ they have no splitting that is linear in k, or one with a coefficient under 0.05 eV Å."]}, "run_times": {"this_property": ["r²SCAN single point, 2 runs (21 atoms): 7 s (45 k-points) and 23 s (243 k-points) on 4 vCPUs.", "r²SCAN single point with band energies (21 atoms, 45 k-points, bands at 64 k-points): 14 s on 16 vCPUs (Intel Xeon).", "r²SCAN single point with band energies (21 atoms, 45 k-points, bands at 4 k-points): 11 s on 4 vCPUs (Intel Xeon).", "r²SCAN+SOC single point with band energies (21 atoms, 45 k-points, with a search for the band edges over many further k-points): 34 s on 16 vCPUs (Intel Xeon).", "Together these used 16 vCPU-minutes."]}}